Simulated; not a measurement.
{"formula": "CaTe", "space_group": "Fm-3m", "property": "the elastic constants, and the bulk, shear and Young's moduli", "method": {"name": "small strains, starting from the crystal as relaxed in vdW-DF3-opt2", "program": "VASP 6.6.1", "run_in": "vdW-DF3-opt2", "as_run": ["VASP strained the relaxed crystal, in vdW-DF3-opt2."], "in_general": "The cell is strained slightly along each independent direction, its atoms are relaxed, and the elastic constants are read from the stresses, in the ground state's own method and magnetic order. The moduli are Hill's means for a dense polycrystal at 0 K. They say how a perfect crystal gives at first, and nothing of when it yields or breaks. Our DFT code, VASP or ABINIT gives the forces and stresses, and our own scripts fit the constants to them. Outside our DFT code they also relax the atoms, and they correct VASP's stress for its cutoff."}, "notes": ["VASP strained the relaxed crystal, in vdW-DF3-opt2."], "values": {"bulk_modulus_in_GPa": 40, "shear_modulus_in_GPa": 26, "Young's_modulus_in_GPa": 65}, "structure": {"cell": {"a": 6.322}, "sites": [["Ca", "4a", 0, 0, 0], ["Te", "4b", 0.5, 0.5, 0.5]], "relaxed_in": "vdW-DF3-opt2", "starting_structure": "a measured one from the Crystallography Open Database"}, "notes_on_the_results": {"notes": ["Elastic constants in GPa (atoms relaxed under strains of about 1%): C₁₁ = 95.0, C₁₂ = 12.8, C₄₄ = 19.3.", "A polycrystal, by Hill's mean: bulk modulus 40.2 GPa, shear modulus 26.2 GPa, Young's modulus 64.6 GPa, Poisson's ratio 0.23."]}, "run_times": {"this_calculation": ["The learned potential PET-OMat, finite-difference Hessian to precondition DFT's relaxation, 2 runs (2 atoms): 1 s each on 4 vCPUs (AMD EPYC).", "VASP, vdW-DF3-opt2 relaxation in a fixed cell for the elastic constants, 2 runs (2 atoms, 7×7×7 k-mesh, 1 step): 25 to 26 s each on 16 vCPUs.", "Together these used 14 vCPU-minutes."]}}